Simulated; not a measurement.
{"formula": "Ho3Pd4Ge4", "space_group": "Immm", "property": "electron–phonon coupling and superconductivity", "method": {"name": "Harmonic phonons and their coupling to the electrons by linear response in r²SCAN, without spin–orbit coupling, and then the isotropic Eliashberg equations, with an assumed μ* of 0.13, the conventional value (arXiv:cond-mat/9604124), which we take at the phonons' root mean square energy", "program": "our DFT code", "known_error": "In our tests on 39 superconductors it gave 0.3 to 5.5 times the measured transition temperature, and typically 1.3 times, on 20 its λ was typically 1.5 times the value inferred from experiment, and a few metals that hardly superconduct, or don't, got transitions of up to 12 K, but no crystal in those tests has 4f moments."}, "notes": ["The mesh of phonons stands for a supercell 12 Å wide. The electrons' smearing of 0.4 eV, with which the phonons were calculated, can hide a weak charge-density wave. For the sums over the Fermi surface, the phonons and their coupling were interpolated onto a much denser mesh.", "The 4f moments of Ho, which would break the pairs and could remove any transition, are left out.", "Our own script gets the gap at 0 K, which is Δ and not 2Δ, from the isotropic transition by Mitrović's fit, the coherence length from that gap, and the penetration depth from λ and the plasma energy, as means over directions for a crystal without defects.", "The remaining notes are on the crystal's structure and ground state.", "Ho is calculated as trivalent, with its 4f electrons held in the core, so their moment and levels are left out. Its PAW file is pslibrary's, regenerated with an added f projector that was set by agreement with VASP."], "values": {"electron_phonon_coupling_lambda": 0.6, "lambda_by_the_element_that_moves": {"Ho": 0.2, "Pd": 0.24, "Ge": 0.16}, "three_lowest_branches_share_of_lambda_percent": 18, "most_strongly_coupled_share_of_the_zone_that_gives_half_of_lambda_percent": 43, "superconducting_temperature_without_4f_moments_K": 2.2, "superconducting_temperature_at_other_mu_star_without_4f_moments_K": {"0.10": 3.2, "0.16": 1.4}, "superconducting_temperature_anisotropic_without_4f_moments_K": 2.8, "superconducting_temperature_by_mcmillans_formula_without_4f_moments_K": 2.4, "superconducting_temperature_by_allen_and_dynes_formula_without_4f_moments_K": 2.5, "superconducting_gap_without_4f_moments_meV": 0.33, "gap_spread_without_4f_moments_percent": 55, "london_penetration_depth_without_4f_moments_nm": 82, "coherence_length_without_4f_moments_nm": 130, "sommerfeld_coefficient_with_phonon_enhancement_mJ_per_K2_per_mol_of_formula_units": 25, "states_of_both_spins_at_fermi_level_per_eV_per_atom": 0.6, "plasma_energy_eV": 3.1, "root_mean_square_fermi_speed_1e6_m_per_s": 0.33, "coupling_weighted_logarithmic_mean_phonon_energy_meV": 13, "coupling_weighted_root_mean_square_phonon_energy_meV": 15, "lambda_times_mean_square_phonon_energy_meV2": 130, "phonon_energy_below_which_half_of_lambda_lies_meV": 12, "highest_phonon_energy_meV": 28}, "structure": {"cell": {"a": 4.142, "b": 7.043, "c": 13.866}, "sites": [["Ho", "2a", 0, 0, 0], ["Ho", "4j", 0.5, 0, 0.3736], ["Pd", "8l", 0, 0.2987, 0.3242], ["Ge", "4h", 0, 0.1876, 0.5], ["Ge", "4i", 0, 0, 0.2177]], "relaxed_in": "r²SCAN", "starting_structure": "a measured one from the Crystallography Open Database"}, "ground_state": {"method": "r²SCAN", "program": "our DFT code", "energy_above_hull_meV_per_atom": 0, "magnetic_order_without_4f_moments": "none"}, "notes_on_the_results": {"notes": ["The anisotropic transition temperature is from equations that let the gap vary over the Fermi surface, and follow the density of states away from the Fermi level. At a quarter of that temperature, the middle 90% of the states at the Fermi level have gaps of 0.30 to 0.53 meV, a spread of 55% of their mean.", "With an eighth of the points on the mesh for the Fermi surface, λ comes out within 1%, and the transition within 0.1 K. The density of states on the mesh for the Fermi surface is 5% below the converged one, so λ is probably about as much too low. The figure that is given for the states at the Fermi level is the converged one, and not the mesh's. The phonons' own mesh wasn't refined. The phonons were calculated directly at none of the wavevectors that would double the primitive cell, so an instability there could be missed."]}, "run_times": {"this_property": ["Our DFT code, r²SCAN single point, 2 runs (11 atoms): 12 s (48 k-points) and 62 s (432 k-points) on 4 vCPUs (Intel Xeon).", "Our DFT code, r²SCAN relaxation (11 atoms, 192 k-points, 2 steps): 8 s on 16 vCPUs (AMD EPYC).", "Our DFT code, r²SCAN DFPT electron–phonon coupling with its ground state, Boltzmann resistivity and Eliashberg equations (11 atoms, 243 k-points, 9-point q-mesh, 4,608-point fine k- and q-mesh): 83 min on 60 vCPUs (Intel Xeon).", "Together these used 83 vCPU-hours."]}}